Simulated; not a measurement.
{"formula": "CdZn2PBr3", "space_group": "Pm", "property": "refractive index and optical absorption", "method": {"name": "r²SCAN+rVV10 by independent particles, moved to HSE06's gap, without excitons, local fields, phonons or spin–orbit coupling", "program": "dft", "known_error": "In our tests on 54 crystals with direct gaps over 1.2 eV, it missed the refractive index measured below the gap by 3% on average, while Abbe numbers were about a quarter too high, and absorption near the edge was often only half the measured."}, "notes": ["The onsets share the error of HSE06's gap. In our tests on 150 semiconductors to which it gave 1 to 4 eV, HSE06 missed the measured gap by 0.3 eV on average, and was up to about 1 eV too narrow in ionic ones.", "The remaining notes are on the crystal's structure and ground state.", "The gap in r²SCAN+rVV10 is typically 20 to 30% too narrow, by our tests."], "structure": {"cell": {"a": 6.806, "b": 4.045, "c": 6.862, "beta": 90.08}, "sites": [["Cd", "1a", 0, 0, 0], ["Zn", "1a", 0.4774, 0, 0.7283], ["Zn", "1b", 0.4468, 0.5, 0.1641], ["P", "1a", 0.3593, 0, 0.0375], ["Br", "1a", 0.8251, 0, 0.6577], ["Br", "1b", 0.3486, 0.5, 0.5333], ["Br", "1b", 0.8245, 0.5, 0.2015]], "relaxed_in": "r²SCAN+rVV10", "starting_structure": "a calculated one, made by putting other elements into a structure from the Materials Project or the Crystallography Open Database and relaxing it with the learned potential PET-OMat"}, "values": {"refractive_index_at_long_wavelengths": 2.16, "electronic_permittivity": 4.65, "refractive_index_at_589_nm": 2.26, "refractive_index_at_589_nm_by_polarisation": {"at 23° from c": 2.24, "along b": 2.26, "at 23° from a": 2.28}, "birefringence_at_long_wavelengths": 0.027, "birefringence_at_589_nm": 0.037, "abbe_number": null, "onset_of_direct_absorption_at_1_per_μm_eV": 2.95, "onset_above_band_gap_eV": 0.32, "onset_of_direct_absorption_at_10_per_μm_eV": 3.91, "direct_absorption_at_589_nm_per_μm": 0, "efficiency_of_an_ideal_solar_cell_0.5_μm_thick_by_direct_absorption_percent": 6.2}, "ground_state": {"method": "r²SCAN+rVV10", "program": "dft", "energy_above_hull_meV_per_atom": 24, "magnetic_order": "none"}, "notes_on_the_results": {"notes": ["Every transition is moved up by 0.58 eV, which makes the least direct gap 2.62 eV, as in HSE06. That is also its band gap.", "The transition across r²SCAN+rVV10's least direct gap, at Γ, is allowed: its Kane energy 2|p|²/m is 1.14 eV, as a mean over polarisations.", "Direct absorption that is under 1 per μm, but can still matter in a thick piece, begins at the least direct gap of 2.62 eV.", "Some polarisation reaches 1 per μm at 2.68 eV, and at 3.39 eV all of them do, a spread of 0.71 eV. The first polarisation lies along b and the last at 30° from a, 90° apart.", "Up to 10 eV, the mean ε₂, smoothed by 0.1 eV, has peaks of 6.4 at 5.2 eV and 6.5 at 7.2 eV.", "The mean index rises by 0.0975 from 656 to 486 nm, for an Abbe number of 13.0, which doesn't count, since the crystal absorbs at or near those wavelengths.", "Sunlight (AM1.5G) offers 4.8 mA/cm² above the band gap of 2.62 eV, of which a film 500 nm thick on a mirror, with no reflection at its front, absorbs 2.9. With only the radiative loss of a perfect absorber with that gap, a film's efficiency would be 6.2%."]}, "run_times": {"this_property": ["HSE06 single point with band energies (7 atoms, 54 k-points, bands at 3 k-points): 24 s on 16 vCPUs (Intel Xeon).", "r²SCAN+rVV10 single point with independent-particle optics (7 atoms, 80 k-points, 20-point k-mesh for the optics, 70 bands, k·p interpolation between the k-points): 22 s on 4 vCPUs (AMD EPYC).", "r²SCAN+rVV10 single point with independent-particle optics (7 atoms, 80 k-points, 1 k-point for the optics, 14 empty bands): 19 s on 4 vCPUs (AMD EPYC).", "Together these used 9.1 vCPU-minutes."]}}